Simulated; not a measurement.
{"formula": "RbNaGeF6", "space_group": "P312", "property": "Bader charges", "method": {"name": "r²SCAN, with Bader's analysis of the density", "program": "our DFT code", "known_error": "In our tests on over 100 crystals, our DFT code's and VASP's mean charges of an element differed by 0.01 e in the median, and by about 0.3 e at most, in perchlorates, where our DFT code's match a calculation with all the electrons."}, "notes": ["A Bader charge is not an oxidation state: in a salt it's usually smaller, and in an alloy it also counts how the atoms share the space.", "Our own script averages the atoms' charges, and gives any maximum of the density on a bond between two like atoms of a non-metal or metalloid to those atoms.", "The remaining notes are on the crystal's structure and ground state.", "The gap of a halide in r²SCAN is typically 25 to 35% too narrow, by our tests."], "structure": {"cell": {"a": 5.589, "c": 5.758}, "sites": [["Rb", "1a", 0, 0, 0], ["Na", "1d", "1/3", "2/3", 0.5], ["Ge", "1f", "2/3", "1/3", 0.5], ["F", "6l", 0.4077, 0.0628, 0.6798]], "relaxed_in": "r²SCAN", "starting_structure": "a calculated one from the Alexandria database"}, "values": {"mean_charges_e": {"Rb": 0.94, "Na": 0.91, "Ge": 2.79, "F": -0.77}, "mean_basin_volumes_Å3": {"Rb": 27.4, "Na": 8.3, "Ge": 5.5, "F": 16.7}}, "ground_state": {"method": "r²SCAN", "program": "our DFT code", "energy_above_hull_meV_per_atom": 22, "magnetic_order": "none"}, "notes_on_the_results": {"notes": ["The basins leave out 9% of the cell, where the density is under 0.001 electrons per bohr³."]}, "run_times": {"this_property": ["Our DFT code, r²SCAN single point with Bader charges (9 atoms, 7×7×7 k-mesh): 18 s on 4 vCPUs (Intel Xeon)."]}}